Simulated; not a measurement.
{"formula": "C10H14N8NiO2", "space_group": "C2/m", "property": "magnetic ordering temperature, exchange couplings and magnons", "method": {"name": "r²SCAN+rVV10 fit to collinear orders' energies, with a classical Monte Carlo", "program": "The DFT code and UppASD 6.0.2", "known_error": "On insulators in our tests, it came within a quarter of the measured ordering temperature for 8 of 17, and was mostly too high."}, "notes": ["These values belong to the calculated collinear order, which may well not be the real one, and another order would have others.", "The couplings are from the energies of collinear orders, with the relaxed crystal held. 10 runs were made, in cells of up to 70 atoms. The k-meshes have 15 to 24 points.", "The model leaves out anisotropy, which can hold a collinear order against a small gain.", "The Curie–Weiss temperature is much rougher than an ordering temperature, and can have the wrong sign where couplings compete.", "A coupling's neighbours are the number of such pairs that an atom of its first site has, on average.", "With the same couplings, quantum spins S would have mean-field and Curie–Weiss temperatures (S + 1)/S times as large as these classical ones.", "For Cr, Mn, Fe and Ni, r²SCAN's couplings are about 1.2 to 2.2 times too strong (judging by Alaei et al., arXiv:2504.15764). Classical spins order too low, which partly hides that in the temperature.", "The remaining notes are on the crystal's structure and ground state.", "Without a U, the gap in r²SCAN+rVV10 of a compound with moments on an open d shell can be several times too narrow.", "r²SCAN+rVV10 can choose the wrong magnetic order, or give one to a crystal that really has none."], "caution": "Some of these results are doubtful; see the notes after them.", "values": {"curie_temperature_K": null, "mean_field_temperature_K": null, "curie_weiss_temperature_K": -1.8, "model_keeps_the_order": false, "magnon_bandwidth_meV": null, "mean_spins_with_what_they_induce_μB": {"Ni": 2.0}, "chief_couplings": [{"pair": "Ni–Ni", "distance_Å": 7.3, "neighbours": 2, "J_meV": -0.24}, {"pair": "Ni–Ni", "distance_Å": 7.44, "neighbours": 4, "J_meV": 0.01}]}, "structure": {"cell": {"a": 12.975, "b": 7.304, "c": 7.962, "beta": 112.14}, "sites": [["Ni", "2a", 0, 0, 0], ["C", "4i", 0.18, 0, 0.3473], ["C", "4i", 0.1868, 0, 0.6568], ["C", "4i", 0.3601, 0, 0.5952], ["C", "8j", 0.1151, 0.3456, 0.9289], ["O", "4i", 0.0763, 0, 0.2797], ["N", "4i", 0.2392, 0, 0.5246], ["N", "4i", 0.3705, 0, 0.1388], ["N", "8j", 0.105, 0.1998, 0.9808], ["H", "4i", 0.0969, 0, 0.5883], ["H", "4i", 0.2295, 0, 0.2621], ["H", "4i", 0.3886, 0, 0.4829], ["H", "8j", 0.108, 0.3783, 0.3213], ["H", "8j", 0.2128, 0.1211, 0.743]], "relaxed_in": "r²SCAN+rVV10", "starting_structure": "a measured one from the Crystallography Open Database"}, "ground_state": {"method": "r²SCAN+rVV10", "program": "dft", "energy_above_hull_meV_per_atom": 225, "magnetic_order": "ferromagnetic", "kind_of_order_is_decided_in_this_method": false}, "notes_on_the_results": {"notes": ["They are fitted to E = −Σ J e·e over pairs of unit vectors, so a positive J favours parallel spins. There are 4 couplings, out to 8.9 Å, which take in those of longer bonds. Of the couplings, 2 are too small to tell from none, and taken as none. The fit misses the energies by 0.00 meV per spin, where those energies span 0.49 meV per spin. One of the orders lies 0.47 meV per spin below the calculated order.", "All of one atom's couplings add up to: Ni −0.46 meV.", "Cooled in UppASD, the model ends in a spiral or canted state, 0.47 meV per spin below this order. In that state the Ni–Ni pairs at 7.30 Å that are parallel in this order have a mean cosine of −1.00, and the Ni–Ni pairs at 7.44 Å that are parallel in this order have a mean cosine of 0.00.", "In a classical Monte Carlo (UppASD) it is disordered even at a twenty-fifth of the 1.9 K of mean field, so no ordering temperature or magnons are given. Its couplings of over a twentieth of the strongest join the spins only into chains.", "The remaining notes are on the crystal's structure and ground state.", "The magnetic order is undecided, since the lowest states are too close to rank with confidence. The spins lie 7.3 Å or more apart and hardly couple, so they would be paramagnetic at all but the lowest temperatures.", "The gap depends on the order: in r²SCAN+rVV10 and on the same k-points, another state, with opposed spins and no net moment, has a gap that is 0.26 eV wider."]}, "run_times": {"this_property": ["r²SCAN+rVV10 single point, 10 runs (70 atoms, spin-polarised): from 9 s (15 k-points) to 21 s (18 k-points) on 16 vCPUs, summing to 2.4 min.", "UppASD, classical Heisenberg Monte Carlo temperature scan with the model's ground state (1 spin and 3 couplings per cell, supercells of some thousands of spins): 16 s on 16 vCPUs (AMD EPYC).", "Together these used 42 vCPU-minutes."]}}